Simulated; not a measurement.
{"formula": "ZnP2O6", "space_group": "C2/c", "property": "point defect", "of": {"defect": "Cl on O's site", "site": ["O", "8f", 0.1495, 0.2571, 0.191]}, "method": {"name": "HSE06 supercell at one k-point, with the atoms held where r²SCAN left them after a search in PBEsol, and corrected for its size", "program": "VASP 6.6.1, with our DFT code for the band gap and the permittivities, and pydefect 0.10.1 for the correction"}, "notes": ["Only the nearest neighbours are listed, so longer bonds may be left out.", "The remaining notes are on the crystal's structure and ground state.", "The gap in r²SCAN is typically 20 to 30% too narrow, by our tests."], "caution": "Some of these results are doubtful; see the notes after them.", "values": {"host_band_gap_eV": 7.08, "stable_charges": [1, -1], "transition_levels": [{"charges": "+1/-1", "above_valence_band_eV": 4.86, "below_conduction_band_eV": 2.22}]}, "structure": {"cell": {"a": 9.752, "b": 8.874, "c": 4.982, "beta": 108.44}, "sites": [["Zn", "4e", 0, 0.117, 0.25], ["P", "8f", 0.2132, 0.4101, 0.241], ["O", "8f", 0.125, 0.0734, 0.6578], ["O", "8f", 0.148, 0.494, 0.4584], ["O", "8f", 0.1495, 0.2571, 0.191]], "relaxed_in": "r²SCAN", "starting_structure": "a measured one from the Crystallography Open Database"}, "ground_state": {"method": "r²SCAN", "program": "our DFT code", "energy_above_hull_meV_per_atom": 0, "magnetic_order": "none"}, "notes_on_the_results": {"notes": ["Charges from +1 to −1 were calculated, in a supercell of 72 atoms whose images lie 9.8 Å apart. There, at one mean-value k-point, away from Γ, VASP relaxed 13 defect structures with PBEsol, and then, with r²SCAN, the best at each charge that the defect held. A relaxation stops, often at its first step in the second functional, once it is predicted to gain under 4 meV more in the first or 8 meV in the second, and that gain is counted. One that runs out of steps may have up to 50 meV left. The size correction (after Kumagai and Oba) uses a static permittivity of 5.6 to 7.5 by axis. Of three sites it is on the one that is lowest at a charge of +1, by 0.18 and 1.28 eV in PBEsol. Its other charges were started only there, and on another site its levels may differ.", "VASP then ran HSE06 on three of the defect's structures and on the perfect cell, with the atoms held. Those are the states that were stable in r²SCAN or might become so, and the hybrid hasn't tested any other charge. The valence-band top is the perfect cell's highest level, moved by r²SCAN's step from its k-point to the true top, and the gap of 7.1 eV is HSE06's by our DFT code.", "As the Fermi level rises through the gap, the defect's charge goes from +1 to −1. (+1/−1) lies 4.86 eV above the valence-band top and 2.22 eV below the conduction-band bottom. It takes more than one electron at once (negative U), and there the charge 0 lies 0.35 eV higher.", "Counting from the valence-band top, the study from r²SCAN's energies, in the same gap, has (+1/−1) at 4.82 eV.", "At a charge of +1, it has 1 P at 1.96 Å and 1 Zn at 2.48 Å, where O had 1 P at 1.48 Å and 1 Zn at 2.01 Å, and lies 0.6 Å off the site. At a charge of −1, it has 1 Zn at 2.21 Å, 1 P at 2.60 Å and 1 O at 2.65 Å, where O had 1 P at 1.48 Å and 1 Zn at 2.01 Å, and lies 1.6 Å off the site.", "HSE06 often makes so wide a gap too narrow, by a few tenths of an eV or, in the widest, by over 2 eV, so levels may lie further from one edge or both than is given, and one just inside the true gap may be missed."], "on_the_method": {"known_error": "Twenty donors' levels were 0.13 eV from measured ones on average, but the eight deeper than 0.1 eV were 0.3 off and the worst 1.2."}}, "run_times": {"this_property": ["Our DFT code, r²SCAN single point (18 atoms, 48 k-points): 9 s on 4 vCPUs (AMD EPYC).", "Our DFT code, HSE06 single point with band energies (18 atoms, 30 k-points, bands at 3 k-points): 57 s on 16 vCPUs (AMD EPYC).", "Our DFT code, r²SCAN single point with band energies (18 atoms, 90 k-points, bands at 4 k-points): 16 s on 4 vCPUs (AMD EPYC).", "Our DFT code, r²SCAN DFPT Γ-point phonons, permittivity and Born charges with their ground state (18 atoms, 48 k-points, further k-points of its own for the field's response): 29 s on 16 vCPUs (AMD EPYC).", "pydefect, finite-size charge corrections, 14 runs: 2 to 3 s each on 4 vCPUs (AMD EPYC), summing to 29 s.", "Its runs, timed or not, include those on the perfect crystal, and the semilocal search for the defect's structures."]}}